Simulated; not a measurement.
{"formula": "Sr2YTaO6", "space_group": "I4/m", "property": "spin–orbit splittings at the band edges", "method": {"name": "r²SCAN with spin–orbit coupling", "program": "dft", "known_error": "In our tests on 11 semiconductors with no atom heavier than tellurium, r²SCAN's split-off energies were typically 5% under the measured ones (in Carrier and Wei, arXiv:cond-mat/0403409), while its gaps are usually too narrow, and its spin splittings have had only one test against measurement (Sakano et al., arXiv:1205.3005)."}, "notes": ["The bands, and so the gap, were made self-consistent with spin–orbit coupling, with no atom moved.", "The crystal has an inversion, which with time reversal keeps every level twofold, so no band's spins are split.", "Coordinates of k are in the reciprocal axes of the conventional cell.", "The remaining notes are on the crystal's structure and ground state.", "A real form can lie above another if it is made at high pressure or temperature. DFT can also misrank two forms, as r²SCAN puts rutile above anatase, and hcp Co above bcc.", "In a wide-gap oxide of Ti, V, Nb, Ta, Mo or W, the gap in r²SCAN is typically 0 to 15% below the measured edge of absorption, by our tests."], "values": {"r²SCAN_gap_without_the_coupling_eV": 4.44, "r²SCAN_gap_with_the_coupling_eV": 4.35, "valence_top_at": "near k = (0.06, 0.4, 0.29)", "conduction_bottom_at": "Γ", "valence_spin_splitting_meV": 0, "valence_spin_splitting_coefficient_α_eV_Å": 0, "conduction_spin_splitting_meV": 0, "conduction_spin_splitting_coefficient_α_eV_Å": 0}, "measured": ["Measured on Sr2YTaO6 (P21/c): optical gap 4.7 eV (at room temperature, from the onset of optical absorption)."], "structure": {"cell": {"a": 5.795, "c": 8.411}, "sites": [["Sr", "4d", 0, 0.5, 0.25], ["Y", "2a", 0, 0, 0], ["Ta", "2b", 0, 0, 0.5], ["O", "4e", 0, 0, 0.2633], ["O", "8h", 0.2029, 0.3278, 0]], "relaxed_in": "r²SCAN", "starting_structure": "a calculated one from the Materials Project"}, "ground_state": {"method": "r²SCAN", "program": "dft", "energy_above_hull_meV_per_atom": 16, "magnetic_order": "none"}, "notes_on_the_results": {"notes": ["Without the coupling, neither edge is a threefold level that lies clear of the other bands, so no split-off energy is given.", "The remaining notes are on the crystal's structure and ground state.", "The crystal lies 16 meV per atom above another structure of this formula, a measured one (COD 2100266) in space group P2_1/c."]}, "run_times": {"this_property": ["r²SCAN+SOC single point with band energies (10 atoms, 4×4×4 k-mesh, with a search for the band edges over many further k-points): 6 s on 16 vCPUs (AMD EPYC)."]}}